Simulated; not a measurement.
{"series": "Crystals of M(C7H7)(C5H5) (C7H7 is C1=CC=C[CH-]C=C1; C5H5 is c1cc[cH-]c1)", "what_changes": "the metal M, or the crystal's form", "about": "These values are gathered from the members' own records, and the series may have further members that aren't given here. A pair of members is compared in the methods that have both. The methods disagree on it if two put it in opposite orders, each by more than any stated margin, and it's otherwise too close to tell if one is within that margin. Signs are counted likewise. A percentage is null where the mean size is within the margin. Agreement between methods doesn't show that they're right.", "quantities": [{"quantity": "the static energy of sublimation, in kJ/mol", "methods_and_checks": ["Plane-wave PAW DFT in VASP 6.6.1, at 520 eV, without spin–orbit coupling. rev-vdW-DF2 relaxed the crystal, with its cell and in its starting symmetry unless a mode at Γ proved clearly unstable, and the free molecule. r²SCAN-D4, r²SCAN+rVV10 and, in all but the dearest crystals, PBE0-D4 are single points on those structures. The compound is taken to stay this crystal and to evaporate whole: melting, other crystal forms, the loss of a ligand and decomposition weren't calculated, so a value doesn't show that it can be sublimed. In a check against measurements, rev-vdW-DF2 met our marks for enthalpies and temperatures, but missed our mark for changes between like compounds. They're mostly halides, carbonyls, cyclopentadienyls and β-diketonates, with no amide or alkoxide. Some vibrations, single points and gases' shapes were redone after its first scores. On 69 measured crystals the enthalpy's mean error was 13% in rev-vdW-DF2, 13% in r²SCAN-D4, 19% in r²SCAN+rVV10 and 11% in PBE0-D4, with biases of +8%, +3%, +17% and +3%. Part of that is the measurements', as two of one compound differ by 13% on average, in the 39 that have several. In rev-vdW-DF2 the change between 92 like pairs was off by 14 kJ/mol (81% of its mean size), with the right sign in 40 of the 53 changes of 10 kJ/mol or more. On 29, the kelvins at which a measured pressure is reached were off by 8%, 12%, 8% and 12%, in that order of methods, and the pressures by a mean 1.0, 1.6, 1.0 and 1.7 powers of ten. For the 16 metal-organics, hypothetical packings included, log10 of the calculated pressure over the measured one averaged +1.2, +1.9, +0.1 and +2.4, and 9 M(acac)3's entropies of sublimation were 12 to 20% too high, which r²SCAN+rVV10's high enthalpies offset. Hypothetical packings were off by 24% in 25 enthalpies and 15% in 6 temperatures, in rev-vdW-DF2. The worst temperature, ZrBr4's, was off by -44%."], "members": [{"member": "Ti(C7H7)(C5H5) in Pnma, hypothetical, packed as its analogue in COD 4061467", "note": "Free Ti(C7H7)(C5H5) has 1 mode under 15 cm⁻¹ in size. Unless it's only a group's turning, such a mode swings too far in the harmonic model, and each may overstate the pressure two to four times.", "rev-vdW-DF2": 103.1, "r²SCAN-D4": 92.1, "r²SCAN+rVV10": 107.4, "PBE0-D4": 89.0}, {"member": "Zr(C7H7)(C5H5) in Pnma, COD 4061467", "note": "Free Zr(C7H7)(C5H5) has 1 mode under 15 cm⁻¹ in size. Unless it's only a group's turning, such a mode swings too far in the harmonic model, and each may overstate the pressure two to four times.", "rev-vdW-DF2": 107.0, "r²SCAN-D4": 95.2, "r²SCAN+rVV10": 112.8, "PBE0-D4": 91.6}, {"member": "Hf(C7H7)(C5H5) in Pnma, hypothetical, packed as its analogue in COD 4061467", "note": "Free Hf(C7H7)(C5H5) has 1 mode under 15 cm⁻¹ in size. Unless it's only a group's turning, such a mode swings too far in the harmonic model, and each may overstate the pressure two to four times.", "rev-vdW-DF2": 108.5, "r²SCAN-D4": 95.7, "r²SCAN+rVV10": 113.8, "PBE0-D4": 92.8}], "agreement": {"margin": 2.0, "all methods": {"on_each_member's_sign": {"agree": 3, "disagree": 0}, "on_each_pair's_order": {"agree": 2, "disagree": 0, "too_close_to_tell": 1}}, "r²SCAN-D4 against rev-vdW-DF2": {"on_each_member's_sign": {"agree": 3, "disagree": 0}, "on_each_pair's_order": {"agree": 2, "disagree": 0, "too_close_to_tell": 1}, "mean_difference": -11.9, "mean_absolute_difference_as_percent_of_the_mean_size": 11.2, "mean_absolute_difference_in_changes_between_members_as_percent_of_their_mean_size": 33.3}, "r²SCAN+rVV10 against rev-vdW-DF2": {"on_each_member's_sign": {"agree": 3, "disagree": 0}, "on_each_pair's_order": {"agree": 2, "disagree": 0, "too_close_to_tell": 1}, "mean_difference": 5.13, "mean_absolute_difference_as_percent_of_the_mean_size": 4.8, "mean_absolute_difference_in_changes_between_members_as_percent_of_their_mean_size": 27.8}, "PBE0-D4 against rev-vdW-DF2": {"on_each_member's_sign": {"agree": 3, "disagree": 0}, "on_each_pair's_order": {"agree": 2, "disagree": 0, "too_close_to_tell": 1}, "mean_difference": -15.1, "mean_absolute_difference_as_percent_of_the_mean_size": 14.2, "mean_absolute_difference_in_changes_between_members_as_percent_of_their_mean_size": 29.6}}}, {"quantity": "the temperature at which the crystal's vapour pressure is 133 Pa, in K", "methods_and_checks": ["Plane-wave PAW DFT in VASP 6.6.1, at 520 eV, without spin–orbit coupling. rev-vdW-DF2 relaxed the crystal, with its cell and in its starting symmetry unless a mode at Γ proved clearly unstable, and the free molecule. r²SCAN-D4, r²SCAN+rVV10 and, in all but the dearest crystals, PBE0-D4 are single points on those structures. The compound is taken to stay this crystal and to evaporate whole: melting, other crystal forms, the loss of a ligand and decomposition weren't calculated, so a value doesn't show that it can be sublimed. Every method shares rev-vdW-DF2's harmonic vibrations. The crystal has no thermal expansion or disorder, which overstates the entropy of sublimation and the pressure. The gas is ideal, with one conformer and any mirror image. Above its melting point the real pressure is the liquid's, which is lower. In a check against measurements, rev-vdW-DF2 met our marks for enthalpies and temperatures, but missed our mark for changes between like compounds. They're mostly halides, carbonyls, cyclopentadienyls and β-diketonates, with no amide or alkoxide. Some vibrations, single points and gases' shapes were redone after its first scores. On 69 measured crystals the enthalpy's mean error was 13% in rev-vdW-DF2, 13% in r²SCAN-D4, 19% in r²SCAN+rVV10 and 11% in PBE0-D4, with biases of +8%, +3%, +17% and +3%. Part of that is the measurements', as two of one compound differ by 13% on average, in the 39 that have several. In rev-vdW-DF2 the change between 92 like pairs was off by 14 kJ/mol (81% of its mean size), with the right sign in 40 of the 53 changes of 10 kJ/mol or more. On 29, the kelvins at which a measured pressure is reached were off by 8%, 12%, 8% and 12%, in that order of methods, and the pressures by a mean 1.0, 1.6, 1.0 and 1.7 powers of ten. For the 16 metal-organics, hypothetical packings included, log10 of the calculated pressure over the measured one averaged +1.2, +1.9, +0.1 and +2.4, and 9 M(acac)3's entropies of sublimation were 12 to 20% too high, which r²SCAN+rVV10's high enthalpies offset. Hypothetical packings were off by 24% in 25 enthalpies and 15% in 6 temperatures, in rev-vdW-DF2. The worst temperature, ZrBr4's, was off by -44%."], "members": [{"member": "Ti(C7H7)(C5H5) in Pnma, hypothetical, packed as its analogue in COD 4061467", "note": "Free Ti(C7H7)(C5H5) has 1 mode under 15 cm⁻¹ in size. Unless it's only a group's turning, such a mode swings too far in the harmonic model, and each may overstate the pressure two to four times.", "rev-vdW-DF2": 402.0, "r²SCAN-D4": 355.0, "r²SCAN+rVV10": 420.0, "PBE0-D4": 342.0}, {"member": "Zr(C7H7)(C5H5) in Pnma, COD 4061467", "note": "Free Zr(C7H7)(C5H5) has 1 mode under 15 cm⁻¹ in size. Unless it's only a group's turning, such a mode swings too far in the harmonic model, and each may overstate the pressure two to four times.", "rev-vdW-DF2": 407.0, "r²SCAN-D4": 359.0, "r²SCAN+rVV10": 431.0, "PBE0-D4": 344.0}, {"member": "Hf(C7H7)(C5H5) in Pnma, hypothetical, packed as its analogue in COD 4061467", "note": "Free Hf(C7H7)(C5H5) has 1 mode under 15 cm⁻¹ in size. Unless it's only a group's turning, such a mode swings too far in the harmonic model, and each may overstate the pressure two to four times.", "rev-vdW-DF2": 417.0, "r²SCAN-D4": 364.0, "r²SCAN+rVV10": 439.0, "PBE0-D4": 352.0}], "agreement": {"margin": 5.0, "all methods": {"on_each_member's_sign": {"agree": 3, "disagree": 0}, "on_each_pair's_order": {"agree": 1, "disagree": 0, "too_close_to_tell": 2}}, "r²SCAN-D4 against rev-vdW-DF2": {"on_each_member's_sign": {"agree": 3, "disagree": 0}, "on_each_pair's_order": {"agree": 1, "disagree": 0, "too_close_to_tell": 2}, "mean_difference": -49.3, "mean_absolute_difference_as_percent_of_the_mean_size": 12.1, "mean_absolute_difference_in_changes_between_members_as_percent_of_their_mean_size": 40.0}, "r²SCAN+rVV10 against rev-vdW-DF2": {"on_each_member's_sign": {"agree": 3, "disagree": 0}, "on_each_pair's_order": {"agree": 2, "disagree": 0, "too_close_to_tell": 1}, "mean_difference": 21.3, "mean_absolute_difference_as_percent_of_the_mean_size": 5.2, "mean_absolute_difference_in_changes_between_members_as_percent_of_their_mean_size": 40.0}, "PBE0-D4 against rev-vdW-DF2": {"on_each_member's_sign": {"agree": 3, "disagree": 0}, "on_each_pair's_order": {"agree": 2, "disagree": 0, "too_close_to_tell": 1}, "mean_difference": -62.7, "mean_absolute_difference_as_percent_of_the_mean_size": 15.3, "mean_absolute_difference_in_changes_between_members_as_percent_of_their_mean_size": 33.3}}}]}